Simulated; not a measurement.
{"formula": "Sr3Mg9Zn2", "space_group": "Immm", "property": "Bader charges", "method": {"name": "r²SCAN, with Bader's analysis of the density", "program": "our DFT code", "known_error": "In our tests on over 100 crystals, our DFT code's and VASP's mean charges of an element differed by 0.01 e in the median, and by about 0.3 e at most, in perchlorates, where our DFT code's match a calculation with all the electrons."}, "notes": ["Sites are numbered by element in the order of the structure's list, and are given only where an element's atoms differ by 0.05 e or more.", "A Bader charge is not an oxidation state: in a salt it's usually smaller, and in an alloy it also counts how the atoms share the space.", "Our own script averages the atoms' charges, and gives any maximum of the density on a bond between two like atoms of a non-metal or metalloid to those atoms.", "Electrons between the atoms, as in an electride, count as an atom's unless the density has a maximum there."], "values": {"mean_charges_e": {"Sr": 1.26, "Mg": 0.26, "Zn": -3.07}, "charges_of_unlike_sites_e": {"Mg1": -0.39, "Mg2": 0.44, "Mg3": 0.24}, "mean_basin_volumes_Å3": {"Sr": 23.4, "Mg": 23.4, "Zn": 52.6}}, "structure": {"cell": {"a": 4.884, "b": 11.095, "c": 14.249}, "sites": [["Sr", "2a", 0, 0, 0], ["Sr", "4i", 0, 0, 0.3163], ["Mg", "2d", 0.5, 0, 0.5], ["Mg", "8l", 0, 0.2796, 0.1102], ["Mg", "8l", 0, 0.3508, 0.3253], ["Zn", "4h", 0, 0.2186, 0.5]], "relaxed_in": "r²SCAN", "starting_structure": "a calculated one from the Alexandria database"}, "ground_state": {"method": "r²SCAN", "program": "our DFT code", "energy_above_hull_meV_per_atom": 83, "magnetic_order": "none"}, "run_times": {"this_property": ["Our DFT code, r²SCAN single point with Bader charges (14 atoms, 288 k-points): 26 s on 16 vCPUs (Intel Xeon)."]}}